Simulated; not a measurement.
{"formula": "Ag2Mg3Br8", "space_group": "C2/m", "property": "relaxed structure and formation energy", "method": {"name": "r²SCAN+rVV10", "program": "dft"}, "notes": ["A learned potential took the relaxation's first steps, and DFT finished it. No distortion of lower symmetry was looked for, except any that an order of spins or orbitals brings, so the crystal may be unstable against one.", "The hull is built from a list of measured and predicted phases of these elements, in the same method. Most of those were relaxed by a learned potential and then loosely by DFT, which in a few left the potential's cell as it was.", "In our tests the cohesive energies of 22 transition metals missed by 0.4 eV per atom on average, and a compound carries its elements' errors in proportion.", "A label such as Mg1 counts that element's sites, in the structure's order.", "The formation energy is relative to fcc Ag, hcp Mg and solid Br₂.", "Our list of phases has no other structure of this formula, so none was compared.", "r²SCAN+rVV10 puts Cu's and Ag's filled d levels too high, so such a compound's gap is typically 1 to 2 eV too narrow, and can close."], "structure": {"cell": {"a": 13.335, "b": 8.026, "c": 6.921, "beta": 111.43}, "sites": [["Ag", "4i", 0.3795, 0, 0.9239], ["Mg", "2a", 0, 0, 0], ["Mg", "4h", 0, 0.2499, 0.5], ["Br", "4i", 0.1221, 0, 0.7544], ["Br", "4i", 0.3729, 0, 0.2942], ["Br", "8j", 0.1186, 0.2222, 0.2682]], "relaxed_in": "r²SCAN+rVV10", "before_relaxation": {"source": "a calculated one from the Alexandria database", "space_group": "C2/m", "cell": {"a": 14.481, "b": 8.085, "c": 6.989, "beta": 109.96}, "sites": [["Ag", "4i", 0.3892, 0, 0.9325], ["Mg", "2a", 0, 0, 0], ["Mg", "4h", 0, 0.2476, 0.5], ["Br", "4i", 0.11, 0, 0.748], ["Br", "4i", 0.3815, 0, 0.301], ["Br", "8j", 0.1124, 0.2226, 0.2634]]}}, "values": {"formation_energy_eV_per_atom": -1.283, "energy_above_hull_meV_per_atom": 35, "cohesive_energy_eV_per_atom": 3.1, "band_gap_eV": 3.42, "gap_is_direct": false, "least_direct_gap_eV": 3.45, "density_g_per_cm3": 4.47, "volume_Å3_per_atom": 26.52, "magnetic_order": "none", "dimensions_of_bonding": 3, "is_polar": false, "nearest_neighbours_Å": {"Ag–Br": 2.6, "Mg–Br": 2.64}, "neighbours": {"Ag": "4 Br (3 at 2.60 and 1 at 3.20 Å) and 1 Ag at 2.99 Å [AgBr₄, with angles of 87, 91, 118 and 121°]", "Mg1": "6 Br (4 at 2.64 and 2 at 2.75 Å) [MgBr₆ octahedron, angles 84 to 96°]", "Mg2": "6 Br (2 at 2.64, 2 at 2.68 and 2 at 2.77 Å) [MgBr₆ octahedron, angles 83 to 98°]", "Br1": "3 Mg (1 at 2.75 and 2 at 2.77 Å) and 1 Ag at 3.20 Å", "Br2": "1 Ag at 2.60 Å and 2 Mg at 2.68 Å", "Br3": "1 Ag at 2.60 Å and 2 Mg at 2.64 Å"}, "shortest_distances_of_other_pairs_Å": {"Mg–Mg": 4.0}, "lowest_mixture_of_other_formulas": [{"formula": "MgBr2", "space_group": "P-3m1", "share_of_atoms": 0.692, "formation_energy_eV_per_atom": -1.71, "structure_is_from": "the Materials Project"}, {"formula": "AgBr", "space_group": "Fm-3m", "share_of_atoms": 0.308, "formation_energy_eV_per_atom": -0.436, "structure_is_from": "the Materials Project"}], "energy_above_that_mixture_meV_per_atom": 35}, "notes_on_the_results": {"notes": ["Through its 4 Br, Ag shares corners with 9 Mg. Through its 6 Br, each Mg shares edges with 4 Mg, and corners with 6 Ag.", "The crystal's strongest bonds, judged by their lengths, formed layers before its relaxation, and now form a three-dimensional network. A bond that joins them, Ag–Br, has shortened from 3.80 to 3.20 Å.", "No moments survive from a start with parallel spins.", "The band gap is indirect, from a point near k = (0.75, 0, 0.08) to Γ. The least direct gap lies at Γ. Here k is in the reciprocal axes of the conventional cell."], "on_the_method": {"known_error": "On compounds with a large volume per atom in our tests, it missed measured formation enthalpies by 0.06 eV per atom and volumes by 1.7% on average. Its competing phases and elements may have used any of our builds. Put on one zero, their energies agreed within 0.13 meV per atom in nine of ten, but about one magnetic run in fifty ended in another state."}}, "run_times": {"relaxation_and_ground_state": ["The learned potential PET-MAD, first guess at the structure, which DFT may not use (13 atoms): 11 s on 4 vCPUs (AMD EPYC).", "r²SCAN+rVV10 single point (13 atoms, 30 k-points, spin-polarised): 16 s on 4 vCPUs (Intel Xeon).", "r²SCAN+rVV10 relaxation, 2 runs (13 atoms): 9 s (126 k-points, 2 steps) and 12 s (30 k-points, 7 steps) on 16 vCPUs (Intel Xeon).", "r²SCAN+rVV10 single point with band energies (13 atoms, 30 k-points, bands at 77 k-points): 8 s on 16 vCPUs (Intel Xeon).", "r²SCAN+rVV10 single point with band energies, 2 runs (13 atoms, 30 k-points): 7 s (bands at 16 k-points) and 18 s (bands at 11 k-points) on 4 vCPUs.", "Together these used 11 vCPU-minutes."]}}